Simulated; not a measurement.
{"formula": "LaMg2Au2Sn2", "space_group": "R-3m", "property": "plasma frequency and Fermi velocity", "method": {"name": "r²SCAN", "program": "The DFT code and BoltzTraP2 26.3.1", "known_error": "In our tests on 28 metals, its plasma frequencies missed the measured ones by 13% in the median and were mostly too high, most of all in the magnets Fe and FeSn, at 1.7 and 2.6 times the measured."}, "notes": ["BoltzTraP2 interpolated the bands from 144 irreducible k-points. The sums over the Fermi surface are at 300 K, without spin–orbit coupling. The plasma frequency is Drude's, unscreened. All electrons are taken to have one mean free path λ, which isn't calculated. Correlations that make electrons heavier are left out."], "values": {"plasma_frequency_eV": 4.24, "rms_fermi_velocity_1e5_m_per_s": 7.43, "resistivity_times_mean_free_path_1e-16_ohm_m2": 22.0, "lowest_plasma_frequency_eV": 4.21, "highest_plasma_frequency_eV": 4.3, "resistivity_times_mean_free_path_along_best_axis_1e-16_ohm_m2": 20.9, "resistivity_times_mean_free_path_along_worst_axis_1e-16_ohm_m2": 22.7}, "structure": {"cell": {"a": 4.603, "c": 26.156}, "sites": [["La", "3a", 0, 0, 0], ["Mg", "6c", 0, 0, 0.1388], ["Au", "6c", 0, 0, 0.4424], ["Sn", "6c", 0, 0, 0.2597]], "relaxed_in": "r²SCAN", "starting_structure": "a calculated one from the Alexandria database"}, "ground_state": {"method": "r²SCAN", "program": "dft", "energy_above_hull_meV_per_atom": 51, "magnetic_order": "none"}, "notes_on_the_results": {"notes": ["The plasma frequency is 4.21 eV in the ab plane and 4.30 along c, with a root mean square of 4.24. On their own k-mesh, these sums have 0.28 states per eV and atom at the Fermi level.", "The resistivity times λ is 22.7 × 10⁻¹⁶ Ω m² in the ab plane and 20.9 along c, with a harmonic mean of 22.0."]}, "run_times": {"this_property": ["r²SCAN single point with band energies, 2 runs (7 atoms, 338 k-points): 9 s (bands at 58 k-points) and 13 s (bands at 144 k-points) on 4 vCPUs (AMD EPYC).", "r²SCAN single point with band energies (7 atoms, 338 k-points, bands at 320 k-points): 11 s on 16 vCPUs (AMD EPYC).", "BoltzTraP2, band interpolation and Boltzmann transport, 2 runs (7 atoms, 5 bands): 8 s (58 irreducible k-points) and 9 s (144 irreducible k-points) on 4 vCPUs (AMD EPYC).", "Together these used 5.5 vCPU-minutes."]}}